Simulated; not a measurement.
{"formula": "Mn2Se3S", "space_group": "Pm", "property": "lattice thermal conductivity", "of": {"temperature_K": 300}, "method": {"name": "the phonons' Boltzmann equation with three-phonon, four-phonon and isotope scattering but none by electrons or spins, and wave-like tunnelling between branches, on forces from r²SCAN+rVV10", "program": "The DFT code, phono3py 4.13 and FourPhonon 1.3, with our own scripts for the force constants", "known_error": "In our test on six metals, against the lattice's part in published calculations that have the electrons' scattering, three came within 15% and three were about 2 to 4 times too high, and four carbides and nitrides that we checked for their high values were 4 to 9 times too high."}, "notes": ["Se and S are ordered here on sites with like surroundings, over which a real sample may mix them at random. The conductivity is the ordered model's. Scattering by disorder is left out, so the disordered alloy's may be several times lower, above all where it mixes unlike masses.", "The conductivity is a mean over directions, for the perfect lattice as it is at 0 K, whether or not that survives to this temperature.", "The force constants were fitted to the forces in 244 randomly displaced supercells, without the long-range forces of Born charges, which need a gap.", "Across weak bonds the value is the least sure: in three layered crystals, other random supercells moved it by 11 to 24%, and the ratio of the best direction to the worst by up to 37%.", "The forces are those of the ferromagnetic state that was calculated, at 0 K. Heat that the spins carry is left out, and so is their scattering of phonons. That scattering would lower the lattice's part, above all where the spins are disordered.", "The strongest bonds set the cubic forces' share, which says little of a loosely held atom.", "The carriers' medians are weighted by the heat that each mode carries, and that of the free path needn't be the product of the other two. These medians follow whichever modes still carry the heat, so more scattering can raise them.", "The carriers' speed along a direction is only its part that way, and the figures that name no direction are of the mean.", "Branches are counted from the lowest at each wavevector.", "The phonons' mesh has 2,057 wavevectors, and a listed mode's share of the heat is that of all its equivalent wavevectors together. The modes nearest Γ also stand for the longer waves that the mesh misses, so their shares, and those of the lowest frequencies, depend on the mesh.", "The grains' walls are taken to scatter every phonon. The values by axis within one grain include tunnelling.", "An element's sites are numbered in the order in which the structure lists them.", "The heat capacity and the diffusivity too are the vibrations' alone.", "The supercells' electrons are smeared by 0.2 eV, which weakens any anomaly that comes from the Fermi surface.", "Wavevectors q are in the reciprocal axes of the conventional cell.", "The remaining notes are on the crystal's structure and ground state.", "Without a U, r²SCAN+rVV10 can turn an insulating sulfide or selenide with moments into a metal, as r²SCAN did GaV₄S₈ in our tests, though most such metals had no gap in HSE06 either.", "r²SCAN+rVV10 can give a metal moments that are too large, or that the real one lacks, and can choose the wrong order.", "r²SCAN's large moments on Mn made several metals' volumes over 5% too large in our tests."], "values": {"conductivity_W_per_m_K": 15, "conductivity_by_axis_W_per_m_K": {"a": 20, "b": 24, "c": 1.8}, "isotopically_pure_conductivity_W_per_m_K": 16, "conductivity_in_100_nm_grains_W_per_m_K": 9.5, "conductivity_by_axis_within_one_100_nm_grain_W_per_m_K": {"a": 12, "b": 15, "c": 1.1}, "frequency_below_which_heat_is_carried_in_100_nm_grains_cm-1": {"50%": 76, "90%": 123}, "percent_of_heat_by_the_lowest_three_branches_in_100_nm_grains": 71, "lattice_thermal_diffusivity_mm2_per_s": 8.1, "isochoric_heat_capacity_MJ_per_m3_K": 1.9, "heat_carriers": {"median_free_path_nm": 52, "median_speed_km_per_s": 2.3, "median_lifetime_ps": 19, "percent_of_heat_capacity_that_carries_half_the_heat": 4.9}, "heat_carriers_along_the_best_direction": {"median_speed_km_per_s": 2.1, "median_lifetime_ps": 18, "percent_of_heat_capacity_that_carries_half_the_heat": 3.3}, "heat_carriers_along_the_worst_direction": {"median_speed_km_per_s": 0.87, "median_lifetime_ps": 31, "percent_of_heat_capacity_that_carries_half_the_heat": 0.54}, "frequency_below_which_heat_is_carried_cm-1": {"50%": 67, "90%": 115}, "percent_of_heat_by_frequency_cm-1": {"0 to 20": 4, "20 to 40": 18, "40 to 60": 20, "60 to 80": 22, "80 to 100": 17, "100 to 120": 10, "120 to 140": 4, "over 140": 4}, "percent_of_heat_by_branch": {"1": 23, "2": 25, "3": 30, "4": 8, "5": 7, "6": 4, "7 to 18": 3}, "modes_that_carry_the_most_heat": [{"branch": 3, "at": "q = (0, 1/17, 0)", "equivalent_wavevectors": 2, "frequency_cm-1": 26, "speed_km_per_s": 4.6, "lifetime_ps": 110, "percent_of_heat": 1.2}, {"branch": 3, "at": "q = (0, 1/17, 1/11)", "equivalent_wavevectors": 4, "frequency_cm-1": 28, "speed_km_per_s": 4.2, "lifetime_ps": 70, "percent_of_heat": 1.1}, {"branch": 3, "at": "q = (1/11, 0, 0)", "equivalent_wavevectors": 2, "frequency_cm-1": 23, "speed_km_per_s": 4.7, "lifetime_ps": 100, "percent_of_heat": 1.0}, {"branch": 3, "at": "q = (1/11, 1/17, 0)", "equivalent_wavevectors": 4, "frequency_cm-1": 35, "speed_km_per_s": 4.5, "lifetime_ps": 59, "percent_of_heat": 1.0}, {"branch": 3, "at": "q = (1/11, 0, −1/11)", "equivalent_wavevectors": 2, "frequency_cm-1": 25, "speed_km_per_s": 4.0, "lifetime_ps": 150, "percent_of_heat": 1.0}, {"branch": 3, "at": "q = (1/11, 1/17, 1/11)", "equivalent_wavevectors": 4, "frequency_cm-1": 35, "speed_km_per_s": 4.2, "lifetime_ps": 56, "percent_of_heat": 0.7}, {"branch": 3, "at": "q = (1/11, 1/17, −1/11)", "equivalent_wavevectors": 4, "frequency_cm-1": 37, "speed_km_per_s": 4.3, "lifetime_ps": 43, "percent_of_heat": 0.6}, {"branch": 3, "at": "q = (0, 0, 1/11)", "equivalent_wavevectors": 2, "frequency_cm-1": 13, "speed_km_per_s": 2.4, "lifetime_ps": 170, "percent_of_heat": 0.5}], "heat_capacity_weighted_anharmonic_linewidth_percent_of_frequency": 0.51, "cubic_forces_at_classical_thermal_displacements_percent_of_harmonic": 19, "four_phonon_percent_of_heat_carrying_phonons_scattering": 5, "tunnelling_percent_of_conductivity": 0}, "structure": {"cell": {"a": 6.096, "b": 3.516, "c": 5.659, "beta": 89.89}, "sites": [["Mn", "1a", 0, 0, 0], ["Mn", "1b", 0.4875, 0.5, 0.0035], ["Se", "1a", 0.3278, 0, 0.2588], ["Se", "1a", 0.6595, 0, 0.7569], ["Se", "1b", 0.8257, 0.5, 0.2458], ["S", "1b", 0.1624, 0.5, 0.7825]], "relaxed_in": "r²SCAN+rVV10", "starting_structure": "a calculated one from the Open Quantum Materials Database"}, "ground_state": {"method": "r²SCAN+rVV10", "program": "dft", "energy_above_hull_meV_per_atom": 4, "magnetic_order": "ferromagnetic"}, "notes_on_the_results": {"notes": ["In r²SCAN+rVV10 the crystal has no gap, or one of under 0.1 eV. Heat that electrons carry, which is most of a good metal's, is left out, and so is their scattering of phonons. In our test, InAs, InSb and black phosphorus, whose calculated gaps are under 0.1 eV, came within 13% of their measured conductivities. Cu, TiC and θ-TaN came within 15% of the lattice's part in published calculations that have that scattering, but W was 4 times as high. Al was about 2 to 3.5 times as high as published even without it. TiN, HfN, TaC and NbC, which were checked for their high values, were 4 to 9 times as high as published lattice parts.", "The conductivity would be 7% higher without four-phonon scattering, and 15% lower in the relaxation-time approximation.", "Our own correction for the longest sound waves, which phono3py's mesh samples poorly, gives 4% of the conductivity.", "By the fitted force constants, the lowest optical mode at Γ is 109 cm⁻¹, moving the atoms mostly along b, with 68% of its kinetic energy on Se (35% on Se3 and 18% on Se1) and 28% on Mn (18% on Mn1 and 10% on Mn2); and the lowest mode of the waves that double the cell, at q = (0, 0, 1/2), is 28 cm⁻¹, moving the atoms mostly along b, with 62% of its kinetic energy on Se (21% on Se1 and 20% on Se3) and 30% on Mn (15% on Mn2 and 15% on Mn1). Under 40 cm⁻¹ the fit can be off by tens of cm⁻¹, and can hide a weak instability. A mode can be low because its atoms are heavy, so these shares needn't show which atom is held most loosely.", "A separate calculation of its harmonic spectrum, by frozen waves, found no imaginary mode at its own wavevectors."]}, "run_times": {"this_property": ["Drawing of randomly displaced supercells: 2 s on 4 vCPUs (AMD EPYC).", "r²SCAN+rVV10 single point, 248 runs (spin-polarised): from 10 s (18 atoms, 48 k-points) to 1.8 min (30 atoms, 42 k-points) on 16 vCPUs, summing to 2.2 h.", "phono3py and FourPhonon, phonon Boltzmann transport with three-phonon scattering and randomly sampled four-phonon processes, after a fit of force constants to given forces (6 atoms, 2,057 three-phonon q-points): 6.2 min on 16 vCPUs (AMD EPYC).", "Together these used 37 vCPU-hours."]}}